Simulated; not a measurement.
{"formula": "LaMg3Ni", "space_group": "P2_1/m", "property": "orbital make-up of the electronic states", "method": {"name": "r²SCAN, with Löwdin's projections of the states", "program": "our DFT code", "known_error": "In our tests on 61 crystals, our DFT code and VASP agreed within 0.05 eV on a centre and 1 point on a share nine times in ten, but another choice of orbitals often changes a share by 10 to 60% of itself, and typically moves a centre by 0.1 eV, or by 0.3 for an early metal's d and 0.7 for a metal's p."}, "notes": ["Our DFT code projects the states on free atoms' orbitals, made orthogonal by Löwdin's method, and our own script averages over energy, so counts and shares are approximate.", "A shell's centre is the mean energy of the middle 80% of its filled states, over all its element's atoms, and its marks are the means around their 10% and 90% points. Its count includes its share of the bonds, so a formally empty shell has one too.", "Energies are from the Fermi level, and states are counted down to −12 eV, or −17 for La 5d. A shell may have gaps between its marks, so its centre is a mean and needn't be a level. Weight in a distant band can pull a mark far out, and the centre too.", "Densities of states are of both spins, and are converged to about 5%, except beside narrow peaks and in dips. Those at the Fermi level are averaged over about 0.1 eV, so beside a steep edge they take in its tail.", "The d shell of La is wide enough to take in part of the neighbours' states, so its weight in the filled states and at the Fermi level can be too high.", "The f shell of La is empty in the free atom, so its count is mixed in from other states, and its weight in the filled states and at the Fermi level depends much on the projection."], "caution": "Some of these results are doubtful; see the notes after them.", "structure": {"cell": {"a": 5.477, "b": 5.961, "c": 7.342, "beta": 108.77}, "sites": [["La", "2e", 0.0891, 0.25, 0.3968], ["Mg", "2e", 0.0356, 0.25, 0.886], ["Mg", "4f", 0.4833, 0.5031, 0.2044], ["Ni", "2e", 0.6666, 0.25, 0.525]], "relaxed_in": "r²SCAN", "starting_structure": "a calculated one from the Alexandria database"}, "values": {"filled_shells": {"La 5d": {"electrons_per_atom": 2.9, "centre_eV": -1.89, "lower_mark_eV": -3.8, "upper_mark_eV": -0.3}, "La 4f": {"electrons_per_atom": 0.2, "centre_eV": -1.3, "lower_mark_eV": -2.4, "upper_mark_eV": -0.2}, "Ni 3d": {"electrons_per_atom": 9.0, "centre_eV": -1.77, "lower_mark_eV": -2.3, "upper_mark_eV": -1.1}}, "states_at_the_fermi_level_per_eV_per_atom": 0.49, "mean_states_per_eV_per_atom_in_ranges_from_the_fermi_level": {"−1.5 to 0 eV": 0.7, "−0.3 to 0 eV": 0.5, "0 to 0.3 eV": 0.51, "0 to 1.5 eV": 0.65}, "shares_at_the_fermi_level_percent": {"La 5d": 35, "Ni 3d": 13, "La 4f": 4, "the rest": 49}, "states_at_the_fermi_level_per_eV_per_atom_of_its_element": {"La 5d": 0.85, "La 4f": 0.095, "Ni 3d": 0.32}}, "ground_state": {"method": "r²SCAN", "program": "our DFT code", "energy_above_hull_meV_per_atom": 34, "magnetic_order": "none"}, "notes_on_the_results": {"notes": ["Within 1.5 eV of the Fermi level the density of states, per eV and atom and averaged over about 0.1 eV, is highest (1.56) at the lower end of that range. Within 1.5 eV of the Fermi level it is lowest (0.49) at −0.05 eV.", "The rest of the states lies in shells that aren't named, such as most elements' outer s, or in no orbital, as between the atoms. At the Fermi level it is so large that the named shells are a poor description. Most metals' empty p shells aren't projected on, so their neighbours' counts and shares take in part of that weight."]}, "run_times": {"this_property": ["Our DFT code, r²SCAN single point with density of states (10 atoms, 210 k-points, 1,430-point k-mesh for the density of states): 42 s on 16 vCPUs (AMD EPYC)."]}}